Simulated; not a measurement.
{"formula": "Gd5Pb3", "space_group": "P6_3/mcm", "property": "Mössbauer parameters", "of": {"nucleus": "155Gd"}, "method": {"name": "r²SCAN", "program": "dft", "known_error": "In our tests its isomer shifts missed 17 measured ones by 0.02 mm/s on average, of a range of 0.7."}, "notes": ["The parameters are for atoms at rest. Velocities are for the γ ray of 86.5 keV. The coupling is eQVzz, for the ground level's tabulated quadrupole moment Q of +1270 mb (Stone, IAEA, INDC(NDS)-0833, 2021). A site's number counts its element's sites in the structure's order.", "The isomer shift is against a source in SmPd₃, from the density at the nucleus by a straight line that is fitted to the measured shifts of 17 sites. Thirteen of those sites are in closely related silicides, and none is in an oxide. In our tests on three metals, Vzz was 0.4 to 1.6 times the measured one.", "Spin–orbit coupling is left out, which can move the gradients at and beside Gd and Pb. In our tests it moved some heavy elements' by next to nothing, and Bi's in Bi₂Se₃ by over half.", "The gradients are those of the magnetic state, whose order, uneven filling of the orbitals or slight distortion can give a site a gradient or an asymmetry that the structure's symmetry forbids.", "The remaining notes are on the crystal's structure and ground state.", "r²SCAN can choose the wrong magnetic order in a metal."], "values": {"sites": {"Gd1": {"isomer_shift_mm_per_s": 0.41, "quadrupole_coupling_mm_per_s": 1.18, "Vzz_1e21_V_per_m2": 2.68, "asymmetry": 0, "Vzz_axis": "along c (towards a neighbouring Gd)"}, "Gd2": {"isomer_shift_mm_per_s": 0.46, "quadrupole_coupling_mm_per_s": -5.67, "Vzz_1e21_V_per_m2": -12.9, "asymmetry": 0.39, "Vzz_axis": "at right angles to c (towards a neighbouring Pb)"}}, "mean_isomer_shift_mm_per_s": 0.44}, "structure": {"cell": {"a": 9.24, "c": 6.613}, "sites": [["Gd", "4d", "1/3", "2/3", 0], ["Gd", "6g", 0.259, 0, 0.25], ["Pb", "6g", 0.6166, 0, 0.25]], "relaxed_in": "r²SCAN", "starting_structure": "a calculated one from the Materials Project"}, "ground_state": {"method": "r²SCAN", "program": "dft", "energy_above_hull_meV_per_atom": 0, "magnetic_order": "ferromagnetic"}, "notes_on_the_results": {"notes": ["At Gd1, a coarser mesh of k-points changes the quadrupole coupling by 0.10 mm/s.", "No hyperfine field is given, since in our tests at Eu and Gd its contact part was 3 to 8 times the whole measured field."]}, "run_times": {"this_property": ["r²SCAN single point with electric field gradients, 2 runs (16 atoms, spin-polarised): 59 s (216 k-points) and 1.8 min (490 k-points) on 16 vCPUs (AMD EPYC)."]}}